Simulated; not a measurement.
{"series": "Ions by the loss of H from FeCpH(CO)ₙ, in the gas", "what_changes": "the number of CO ligands, n", "about": "These values are gathered from the members' own records, and the series may have further members that aren't given here. A pair of members is compared in the methods that have both. The methods disagree on it if two put it in opposite orders, each by more than any stated margin, and it's otherwise too close to tell if one is within that margin. Signs are counted likewise. A percentage is null where the mean size is within the margin. Agreement between methods doesn't show that they're right.", "quantities": [{"quantity": "the threshold at 0 K of dissociative attachment, with the electron on what is lost, in eV", "methods_and_checks": ["A threshold is the least energy that an electron has to bring for the parts at rest, with no barrier or resonance calculated, and a negative one means that the step gives out energy. Single points in PySCF, in a triple-zeta basis with diffuse functions (quadruple zeta for CCSD(T)), on ωB97X-D3(BJ) structures, with a shared spin–orbit shift and, unless the value is vertical, zero-point energy. A member may never have been made. Each ion has the lowest form that any start reached. Other isomers weren't searched for, and may lie lower. Thresholds of attachment aren't checked against measurements."], "members": [{"member": "e⁻ + FeCpH → FeCp + H⁻", "note": "The quartet of FeCp lies too close to its sextet to be sure of its spin.", "ωB97M-V": 2.51, "PBE0-D3(BJ)": 2.43, "r²SCAN-D4": 2.41, "B2GP-PLYP-D3(BJ)": 2.54, "CCSD(T)": 2.41}, {"member": "e⁻ + FeCpH(CO) → FeCp(CO) + H⁻", "note": "In the reference determinant of B2GP-PLYP-D3(BJ), FeCp(CO) is a mixture of spins (⟨S²⟩ is 4.20, against 3.75 for a pure quartet), which makes B2GP-PLYP-D3(BJ) less sure.", "ωB97M-V": 1.53, "PBE0-D3(BJ)": 1.51, "r²SCAN-D4": 1.71, "B2GP-PLYP-D3(BJ)": 2.11, "CCSD(T)": 1.65}, {"member": "e⁻ + FeCpH(CO)2 → FeCp(CO)2 + H⁻", "note": "In the reference determinant of B2GP-PLYP-D3(BJ), FeCp(CO)2 is a mixture of spins (⟨S²⟩ is 1.00, against 0.75 for a pure doublet), which makes B2GP-PLYP-D3(BJ) less sure.", "ωB97M-V": 1.84, "PBE0-D3(BJ)": 1.89, "r²SCAN-D4": 2.01, "B2GP-PLYP-D3(BJ)": 2.54}], "agreement": {"margin": 0.05, "all methods": {"on_each_member's_sign": {"agree": 3, "disagree": 0}, "on_each_pair's_order": {"agree": 2, "disagree": 0, "too_close_to_tell": 1}}, "PBE0-D3(BJ) against ωB97M-V": {"on_each_member's_sign": {"agree": 3, "disagree": 0}, "on_each_pair's_order": {"agree": 3, "disagree": 0}, "mean_difference": -0.0167, "mean_absolute_difference_as_percent_of_the_mean_size": 2.6, "mean_absolute_difference_in_changes_between_members_as_percent_of_their_mean_size": 13.3}, "r²SCAN-D4 against ωB97M-V": {"on_each_member's_sign": {"agree": 3, "disagree": 0}, "on_each_pair's_order": {"agree": 3, "disagree": 0}, "mean_difference": 0.0833, "mean_absolute_difference_as_percent_of_the_mean_size": 7.7, "mean_absolute_difference_in_changes_between_members_as_percent_of_their_mean_size": 28.6}, "B2GP-PLYP-D3(BJ) against ωB97M-V": {"on_each_member's_sign": {"agree": 3, "disagree": 0}, "on_each_pair's_order": {"agree": 2, "disagree": 0, "too_close_to_tell": 1}, "mean_difference": 0.437, "mean_absolute_difference_as_percent_of_the_mean_size": 22.3, "mean_absolute_difference_in_changes_between_members_as_percent_of_their_mean_size": 68.4}, "CCSD(T) against ωB97M-V": {"on_each_member's_sign": {"agree": 2, "disagree": 0}, "on_each_pair's_order": {"agree": 1, "disagree": 0}, "mean_difference": 0.01, "mean_absolute_difference_as_percent_of_the_mean_size": 5.4, "mean_absolute_difference_in_changes_between_members_as_percent_of_their_mean_size": 22.4}}}, {"quantity": "the threshold at 0 K of dissociative ionisation, in eV", "methods_and_checks": ["A threshold is the least energy that an electron has to bring for the parts at rest, with no barrier or resonance calculated, and a negative one means that the step gives out energy. Single points in PySCF, in a triple-zeta basis with diffuse functions (quadruple zeta for CCSD(T)), on ωB97X-D3(BJ) structures, with a shared spin–orbit shift and, unless the value is vertical, zero-point energy. A member may never have been made. Each ion has the lowest form that any start reached. Other isomers weren't searched for, and may lie lower. The check that follows covers only the members that are marked as within it. On 16 measured thresholds of dissociative ionisation (of halomethanes, three hydrides and three carbonyls), ωB97M-V is off by a mean of 0.25 eV (2.1%), which passes the limit of 3% that was set beforehand, as do its trends."], "members": [{"member": "e⁻ + FeCpH → FeCp⁺ + H + 2 e⁻", "ωB97M-V": 9.77, "PBE0-D3(BJ)": 9.63, "r²SCAN-D4": 9.76, "B2GP-PLYP-D3(BJ)": 9.72, "CCSD(T)": 9.85}, {"member": "e⁻ + FeCpH(CO) → FeCp(CO)⁺ + H + 2 e⁻", "note": "The methods disagree on the spin of FeCp(CO)⁺: the triplet is lower in r²SCAN-D4, by up to 0.03 eV. The relaxed FeCp(CO)⁺ is taken as the quintet in every method. CCSD(T) is unsure, since its triples move it by 0.78 eV for this value.", "ωB97M-V": 9.23, "PBE0-D3(BJ)": 9.16, "r²SCAN-D4": 9.8, "B2GP-PLYP-D3(BJ)": 9.46, "CCSD(T)": 9.46}, {"member": "e⁻ + FeCpH(CO)2 → FeCp(CO)2⁺ + H + 2 e⁻", "ωB97M-V": 9.43, "PBE0-D3(BJ)": 9.47, "r²SCAN-D4": 10.09, "B2GP-PLYP-D3(BJ)": 10.56}], "agreement": {"margin": 0.05, "all methods": {"on_each_member's_sign": {"agree": 3, "disagree": 0}, "on_each_pair's_order": {"agree": 1, "disagree": 1, "too_close_to_tell": 1}}, "PBE0-D3(BJ) against ωB97M-V": {"on_each_member's_sign": {"agree": 3, "disagree": 0}, "on_each_pair's_order": {"agree": 3, "disagree": 0}, "mean_difference": -0.0567, "mean_absolute_difference_as_percent_of_the_mean_size": 0.9, "mean_absolute_difference_in_changes_between_members_as_percent_of_their_mean_size": 33.3}, "r²SCAN-D4 against ωB97M-V": {"on_each_member's_sign": {"agree": 3, "disagree": 0}, "on_each_pair's_order": {"agree": 1, "disagree": 1, "too_close_to_tell": 1}, "mean_difference": 0.407, "mean_absolute_difference_as_percent_of_the_mean_size": 4.4, "mean_absolute_difference_in_changes_between_members_as_percent_of_their_mean_size": 124.1}, "B2GP-PLYP-D3(BJ) against ωB97M-V": {"on_each_member's_sign": {"agree": 3, "disagree": 0}, "on_each_pair's_order": {"agree": 2, "disagree": 1}, "mean_difference": 0.437, "mean_absolute_difference_as_percent_of_the_mean_size": 5.0, "mean_absolute_difference_in_changes_between_members_as_percent_of_their_mean_size": 218.5}, "CCSD(T) against ωB97M-V": {"on_each_member's_sign": {"agree": 2, "disagree": 0}, "on_each_pair's_order": {"agree": 1, "disagree": 0}, "mean_difference": 0.155, "mean_absolute_difference_as_percent_of_the_mean_size": 1.6, "mean_absolute_difference_in_changes_between_members_as_percent_of_their_mean_size": 27.8}}}, {"quantity": "the threshold at 0 K of dissociative attachment, with the electron on what remains, in eV", "methods_and_checks": ["A threshold is the least energy that an electron has to bring for the parts at rest, with no barrier or resonance calculated, and a negative one means that the step gives out energy. Single points in PySCF, in a triple-zeta basis with diffuse functions (quadruple zeta for CCSD(T)), on ωB97X-D3(BJ) structures, with a shared spin–orbit shift and, unless the value is vertical, zero-point energy. A member may never have been made. Each ion has the lowest form that any start reached. Other isomers weren't searched for, and may lie lower. Thresholds of attachment aren't checked against measurements."], "members": [{"member": "e⁻ + FeCpH → FeCp⁻ + H", "ωB97M-V": 2.41, "PBE0-D3(BJ)": 2.37, "r²SCAN-D4": 2.27, "B2GP-PLYP-D3(BJ)": 2.39, "CCSD(T)": 2.36}, {"member": "e⁻ + FeCpH(CO) → FeCp(CO)⁻ + H", "note": "In ωB97M-V, FeCp(CO)⁻ is a mixture of spins (⟨S²⟩ is 2.39, against 2.00 for a pure triplet), and no energy is corrected for that.", "ωB97M-V": 1.74, "PBE0-D3(BJ)": 1.53, "r²SCAN-D4": 1.53, "B2GP-PLYP-D3(BJ)": 1.71, "CCSD(T)": 1.61}, {"member": "e⁻ + FeCpH(CO)2 → FeCp(CO)2⁻ + H", "note": "The double hybrid lies 0.97 eV outside the other functionals' range for this value. Either side may be wrong, as where one determinant describes a species badly.", "ωB97M-V": 1.58, "PBE0-D3(BJ)": 1.35, "r²SCAN-D4": 1.29, "B2GP-PLYP-D3(BJ)": 0.32}], "agreement": {"margin": 0.05, "all methods": {"on_each_member's_sign": {"agree": 3, "disagree": 0}, "on_each_pair's_order": {"agree": 3, "disagree": 0}}, "PBE0-D3(BJ) against ωB97M-V": {"on_each_member's_sign": {"agree": 3, "disagree": 0}, "on_each_pair's_order": {"agree": 3, "disagree": 0}, "mean_difference": -0.16, "mean_absolute_difference_as_percent_of_the_mean_size": 8.4, "mean_absolute_difference_in_changes_between_members_as_percent_of_their_mean_size": 22.9}, "r²SCAN-D4 against ωB97M-V": {"on_each_member's_sign": {"agree": 3, "disagree": 0}, "on_each_pair's_order": {"agree": 3, "disagree": 0}, "mean_difference": -0.213, "mean_absolute_difference_as_percent_of_the_mean_size": 11.2, "mean_absolute_difference_in_changes_between_members_as_percent_of_their_mean_size": 18.1}, "B2GP-PLYP-D3(BJ) against ωB97M-V": {"on_each_member's_sign": {"agree": 3, "disagree": 0}, "on_each_pair's_order": {"agree": 3, "disagree": 0}, "mean_difference": -0.437, "mean_absolute_difference_as_percent_of_the_mean_size": 22.9, "mean_absolute_difference_in_changes_between_members_as_percent_of_their_mean_size": 149.4}, "CCSD(T) against ωB97M-V": {"on_each_member's_sign": {"agree": 2, "disagree": 0}, "on_each_pair's_order": {"agree": 1, "disagree": 0}, "mean_difference": -0.09, "mean_absolute_difference_as_percent_of_the_mean_size": 4.3, "mean_absolute_difference_in_changes_between_members_as_percent_of_their_mean_size": 11.9}}}]}